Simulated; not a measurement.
{"formula": "Zr2AlGe3", "space_group": "Amm2", "property": "relaxed structure and formation energy", "method": {"name": "r²SCAN", "program": "dft", "known_error": "On alloys and other crystals with few anions or none in our tests, it missed measured formation enthalpies by 0.05 eV per atom and volumes by 1.5% on average. Its competing phases and elements may have used one too. Put on one zero, their energies agreed within 0.13 meV per atom in nine of ten, but about one magnetic run in fifty ended in another state."}, "notes": ["A learned potential took the relaxation's first steps, and DFT finished it. No distortion of lower symmetry was looked for, except any that an order of spins or orbitals brings, so the crystal may be unstable against one.", "The hull is built from a list of measured and predicted phases of these elements, in the same method. Most of those were relaxed by a learned potential and then loosely by DFT, which in a few left the potential's cell as it was.", "In our tests the cohesive energies of 22 transition metals missed by 0.4 eV per atom on average, and a compound carries its elements' errors in proportion.", "The states at the Fermi level are averaged over about 0.1 eV.", "A label such as Zr1 counts that element's sites, in the structure's order.", "The formation energy is relative to ω-Zr (lower in r²SCAN than its usual form), fcc Al and diamond Ge.", "Our list of phases has no other structure of this formula, so none was compared."], "structure": {"cell": {"a": 3.789, "b": 3.832, "c": 14.994}, "sites": [["Zr", "2a", 0, 0, 0], ["Zr", "2b", 0.5, 0, 0.2008], ["Al", "2a", 0, 0, 0.3502], ["Ge", "2a", 0, 0, 0.6627], ["Ge", "2b", 0.5, 0, 0.5372], ["Ge", "2b", 0.5, 0, 0.8509]], "relaxed_in": "r²SCAN", "before_relaxation": {"source": "a guess, made by putting other elements into another crystal's structure, and relaxing or resizing it with learned potentials", "space_group": "Amm2", "cell": {"a": 3.758, "b": 3.828, "c": 15.234}, "sites": [["Zr", "2a", 0, 0, 0], ["Zr", "2b", 0.5, 0, 0.2032], ["Al", "2a", 0, 0, 0.3518], ["Ge", "2a", 0, 0, 0.6608], ["Ge", "2b", 0.5, 0, 0.5395], ["Ge", "2b", 0.5, 0, 0.8515]]}}, "values": {"formation_energy_eV_per_atom": -0.638, "energy_above_hull_meV_per_atom": 1, "cohesive_energy_eV_per_atom": 5.07, "band_gap_eV": 0.0, "states_at_fermi_level_per_eV_per_atom": 0.25, "unenhanced_sommerfeld_coefficient_mJ_per_K2_per_mol_of_atoms": 0.6, "density_g_per_cm3": 6.52, "volume_Å3_per_atom": 18.14, "magnetic_order": "none", "dimensions_of_bonding": 3, "is_polar": true, "nearest_neighbours_Å": {"Ge–Ge": 2.67, "Al–Ge": 2.69, "Zr–Ge": 2.75}, "neighbours": {"Zr1": "8 Ge (4 at 2.75, 2 at 2.93 and 2 at 3.10 Å), 2 Al at 2.95 Å and 2 Zr at 3.56 Å", "Zr2": "8 Ge (4 at 2.75, 2 at 2.96 and 2 at 3.11 Å), 2 Al at 2.93 Å and 2 Zr at 3.56 Å", "Al": "4 Ge at 2.69 Å and 4 Zr (2 at 2.93 and 2 at 2.95 Å)", "Ge1": "2 Ge at 2.67 Å and 6 Zr (4 at 2.75 and 2 at 3.10 Å)", "Ge2": "2 Ge at 2.67 Å and 6 Zr (4 at 2.75 and 2 at 3.11 Å)", "Ge3": "4 Al at 2.69 Å and 4 Zr (2 at 2.93 and 2 at 2.96 Å)"}, "shortest_distances_of_other_pairs_Å": {"Al–Al": 3.79}, "lowest_mixture_of_other_formulas": [{"formula": "Zr4AlGe7", "space_group": "I-4m2", "share_of_atoms": 0.8, "formation_energy_eV_per_atom": -0.638, "structure_is_by_analogy": true}, {"formula": "ZrAl3", "space_group": "I4/mmm", "share_of_atoms": 0.133, "formation_energy_eV_per_atom": -0.525, "structure_is_from": "the Materials Project"}, {"formula": "ZrGe", "space_group": "Pnma", "share_of_atoms": 0.067, "formation_energy_eV_per_atom": -0.875, "structure_is_from": "the Materials Project"}], "energy_above_that_mixture_meV_per_atom": 1}, "notes_on_the_results": {"notes": ["The relaxed crystal is itself among the listed phases, one built by analogy with a form of Ti₂AlGe₃.", "No lower state came from starting with parallel spins."]}, "run_times": {"relaxation_and_ground_state": ["The learned potential PET-MAD, first guess at the structure, which DFT may not use (6 atoms): 14 s on 4 vCPUs (AMD EPYC).", "r²SCAN single point, 5 runs (6 atoms): from 9 s (270 k-points, light settings) to 20 s (800 k-points) on 4 vCPUs (AMD EPYC), summing to 69 s.", "r²SCAN relaxation (6 atoms, 384 k-points, 6 steps): 24 s on 4 vCPUs (AMD EPYC).", "r²SCAN relaxation (6 atoms, 800 k-points, 5 steps): 15 s on 16 vCPUs (AMD EPYC).", "r²SCAN single point with band energies (6 atoms, 448 k-points, bands at 330 k-points): 14 s on 16 vCPUs (AMD EPYC).", "Together these used 15 vCPU-minutes."]}}